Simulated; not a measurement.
{"formula": "Li2AgUBr8", "space_group": "P-1", "property": "magnetic ground state among collinear orders", "method": {"name": "r²SCAN+U (U = 1 eV on uranium)", "program": "dft", "known_error": "On oxides and halides of Ce and uranium we have tested it on only two measured magnets, which are too few to give its error."}, "notes": ["The moments are spins alone, and a site's is that within a sphere whose radius is about 0.4 of its atom's shortest bond.", "A label such as Br1 counts that element's sites, in the structure's order.", "The values with spin–orbit coupling rest on a further run, with no atom moved and the spins started along c. All the others leave it out. A small change in an actinide's spin doesn't show that the coupling matters little.", "The moments on uranium are the spins alone, without the orbital moment, which opposes the spin and is usually as large or larger. The real moments on uranium, and their order, may be quite different, or they may vanish.", "In our tests on UO₂, CeO₂ and CeF₃, the gap in r²SCAN+U was about 1 to 3 eV too narrow (against the measured gaps in Chen and Kaltsoyannis, J. Phys. Chem. C 126, 11426, 2022; Lukens et al., Chemical Science, 2023; and Itoh et al., Journal of Luminescence, 2009)."], "caution": "Some of these results are doubtful; see the notes after them.", "values": {"magnetic_order": "antiferromagnetic", "kind_of_order_is_decided_in_this_method": false, "net_moment_μB_per_formula_unit": 0.0, "site_moments_μB": {"U": [1.28, -1.28], "Br1": [0.06, -0.06], "Br2": [0.04, -0.04], "Br4": [0.05, -0.05]}, "with_spin_orbit": {"sizes_of_spin_moments_μB": {"U": 1.15}}, "without_it_on_the_same_k_points": {"sizes_of_spin_moments_μB": {"U": 1.28}}, "list_of_orders": [{"order": "the ground state's order (spins opposed in all of the U–U pairs at 6.76 Å, none at 7.13 Å and none at 8.95 Å)", "energy_meV_per_magnetic_atom": -0.8}, {"order": "spins opposed in all of the U–U pairs at 6.76 Å, none at 7.13 Å and all at 8.95 Å", "energy_meV_per_magnetic_atom": -0.7}, {"order": "spins opposed in none of the U–U pairs at 6.76 Å, all at 7.13 Å and all at 8.95 Å", "energy_meV_per_magnetic_atom": -0.7}, {"order": "spins opposed in all of the U–U pairs at 6.76 Å, all at 7.13 Å and all at 8.95 Å", "energy_meV_per_magnetic_atom": -0.7}, {"order": "parallel spins", "energy_meV_per_magnetic_atom": 0}]}, "structure": {"cell": {"a": 6.758, "b": 7.127, "c": 9.365, "alpha": 64.04, "beta": 78.94, "gamma": 71.47}, "sites": [["Li", "2i", 0.437, 0.5265, 0.8345], ["Ag", "1a", 0, 0, 0], ["U", "1g", 0, 0.5, 0.5], ["Br", "2i", 0.0914, 0.8799, 0.342], ["Br", "2i", 0.089, 0.4766, 0.7823], ["Br", "2i", 0.3816, 0.805, 0.9442], ["Br", "2i", 0.4015, 0.2947, 0.4526]], "relaxed_in": "r²SCAN+U (U = 1 eV on uranium)", "starting_structure": "a calculated one from the Alexandria database"}, "ground_state": {"method": "r²SCAN+U", "program": "dft", "energy_above_hull_meV_per_atom": 42}, "notes_on_the_results": {"notes": ["By their coarse meshes of k-points, the list's energies can be several meV off.", "The lowest orders that were compared lie within 1 meV per magnetic atom of each other, so in this method the crystal would order only below about 10 K, if at all, unless other pairs of spins couple more strongly.", "Started from a learned potential's guess instead, DFT relaxes the crystal into another form, with space group P2/m and 30.91 Å³ per atom, which is 13 meV per atom lower, and which the energy above the hull doesn't count. That form is antiferromagnetic, with moments of up to 1.35 μB within atomic spheres.", "The magnetic order is undecided, since the lowest states are too close to rank with confidence. One of them has a net moment of 1.0 μB per formula unit, and the values are for another. Spins are opposed in all of the U–U pairs at 6.76 Å and in none at 7.13 Å. The spins form alternating (100) layers, 6.4 Å apart. With its spins parallel, the net moment is 1.00 μB per formula unit, which counts the spin outside the spheres too.", "This is the lowest state found from 13 collinear starts. The list's distances and energies, per U, are from rougher runs with fewer k-points, on the structure relaxed from parallel spins. With the full k-points, and relaxed only where that promised a gain, this state lies 0.4 meV per U below parallel spins. Relaxing this order promised next to no gain, so its structure is the one to which the parallel start relaxed. In the rougher runs, an opposed order at −0.5 meV per U has a gap in r²SCAN+U that is 0.07 eV wider than parallel spins'. The list leaves out further states, from −0.7 up.", "The electrons with a U may settle in several states, and this is the lowest that a search found in this cell."]}}